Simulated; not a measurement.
{"formula": "Ba4MnTaO8", "space_group": "Cmmm", "property": "effective masses", "method": {"name": "r²SCAN+U without spin–orbit coupling or phonons, as the bare bands' conductivity masses, averaged over each edge's carriers at 300 K", "program": "The DFT code and BoltzTraP2 26.3.1", "known_error": "We have no test on magnets, whose masses depend strongly on the functional and the U."}, "notes": ["A carrier's mass is the harmonic mean over directions.", "The distance to the next band is the least at one k-point, among the states within 0.1 eV of the edge.", "The moments are held in their order, which a real crystal may have lost at 300 K. Another order, even of nearly the same energy, can halve or double a heavy mass.", "Values are capped at 50 mₑ. A heavier mass is only rough, and the interpolation's noise can make it far too light.", "These masses can depend strongly on the U, and with the same U two codes differed by a quarter in one of our tests. Real carriers in such a crystal may hop as small polarons, which are left out.", "The remaining notes are on the crystal's structure and ground state.", "In our tests on oxides, the gap in r²SCAN with a U missed measured ones by 0.5 eV on average, and was about as often too wide as too narrow.", "r²SCAN+U can choose the wrong magnetic order, or give one to a crystal that really has none."], "caution": "Some of these results are doubtful; see the notes after them.", "structure": {"cell": {"a": 5.821, "b": 13.144, "c": 5.808}, "sites": [["Ba", "4i", 0, 0.3541, 0], ["Ba", "4j", 0, 0.1431, 0.5], ["Mn", "2a", 0, 0, 0], ["Ta", "2c", 0.5, 0, 0.5], ["O", "4i", 0, 0.1477, 0], ["O", "4j", 0, 0.3464, 0.5], ["O", "8o", 0.2592, 0, 0.2582]], "relaxed_in": "r²SCAN+U (U = 1.7 eV on Mn)", "starting_structure": "a calculated one, made by putting other elements into a structure from the Materials Project or the Crystallography Open Database and relaxing it with the learned potential PET-OMat"}, "values": {"electron_mass_mₑ": 1.4, "electron_masses_by_direction_mₑ": {"along a": 0.96, "along c": 0.97, "along b": 33}, "electron_density_of_states_mass_mₑ": 2.2, "effective_density_of_conduction_states_at_300_K_per_cm3": 8.4e+19, "distance_to_the_next_conduction_band_of_its_spin_eV": 1.39, "hole_mass_mₑ": 0.76, "hole_masses_by_direction_mₑ": {"along a": 0.51, "along c": 0.51, "along b": "over 50"}, "hole_density_of_states_mass_mₑ": 2.1, "effective_density_of_valence_states_at_300_K_per_cm3": 7.8e+19, "distance_to_the_next_valence_band_of_its_spin_eV": 1.11}, "ground_state": {"method": "r²SCAN+U", "program": "dft", "energy_above_hull_meV_per_atom": 0, "magnetic_order": "antiferromagnetic"}, "notes_on_the_results": {"notes": ["Holes: 0.51 mₑ along a, 0.51 along c and 5900 along b, with a harmonic mean of 0.76. Their density-of-states mass, with all bands and valleys, is 2.14 mₑ. At the edge's own wavevector, the next band of its spin lies 1.22 eV lower. Among the states within 0.1 eV of the edge, that vertical distance falls to about 1.11 eV.", "The gap of these bands, 1.24 eV, is well under HSE06's, 2.67, but HSE06 can overstate the gaps of such compounds, so either may be the nearer.", "The magnetic cell is twice as large as the crystal's primitive cell. That folds the bands, so the next band can be the same one, brought from another wavevector."]}, "run_times": {"this_property": ["r²SCAN+U single point with band energies, 6 runs (28 atoms, 128 k-points, spin-polarised): from 44 s (bands at 1 k-point) to 2.9 min (bands at 320 k-points) on 16 vCPUs (AMD EPYC), summing to 11 min.", "BoltzTraP2, band interpolation and Boltzmann transport (28 atoms, 4 bands, 528 irreducible k-points): 3 s on 4 vCPUs (Intel Xeon).", "Together these used 3.1 vCPU-hours."]}}